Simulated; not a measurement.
{"material": "amorphous SiO₂/largely crystalline HfO₂ with an oxide layer of 75% Tc and 25% Ba", "family": "dipole layers between amorphous silica and largely crystalline hafnia", "design": {"dopant": "Tc", "codopant": "Ba", "share": 25}, "added_cations_1e14_per_cm2": {"Ba": 1.81, "Tc": 5.44}, "method": "Learned potentials made this structure. NEP89 quenched the two films, and PET-MAD relaxed them, and then, with every mass set to 25 u, melted the middle of the stack at 5000 K, held it at 3200 K for 4.5 ps, cooled it to 1400 K in 9 ps and then to 100 K, and relaxed it. r²SCAN at 500 eV (PAW, Γ point, dipole correction) then relaxed it for up to 12 steps, towards 0.12 eV/Å. Atoms tagged 0 stayed where the potentials put them, and those tagged 2 moved as one body. The undoped stacks' and crystalline oxides' values were calculated beforehand in the DFT code, with the same PAW files. A threshold shift is the vacuum step of a blank, which is the same stack with a layer of HfO₂, less this stack's. In trials with Tc alone, no chain of bonds joined the silica to the hafnia in 8 of 11 cells. The shift of such a cell is that of two separate faces with the oxide between them, and not of a bonded gate stack.", "check_against_measurements": "This method missed its check: for six elements, differences between mean shifts were 0.32 V off, where 0.25 was allowed and predicting no change gives 0.44. That supports a large change's direction, and not its size. The other quantities are unchecked. No measured shift was compared for Ba. No measured shift was compared for Tc.", "limits": "There is no silicon channel, gate metal or fixed charge, and the layer was put at the interface by hand. The potentials have no explicit long-range electrostatics. PET-MAD's energies favour large dipoles more than r²SCAN's do, so it probably exaggerates differences between layers. The slab's free faces can set its gap. The melt's height is fixed by an assumed volume for each oxide, which the added thickness mostly repeats.", "note": "This is one small glass. Its step scatters from glass to glass by 0.6 to 1.2 V, depending on the layer, so only the mean of many is a prediction. A state's shares are as the DFT code divides it among the atoms, and another division would give other shares.", "zero_of_the_shifts": "The blank only adds HfO₂ to HfO₂, which should shift nothing, yet its vacuum step lies 0.26 ± 0.05 V from that of the stack with no layer, for an unknown cause. So the zero of these shifts is unsure by about that much, and those from the blank were mostly more negative than the measured ones.", "r2SCAN": {"vacuum_step_hafnia_less_silica_eV": -2.164, "slab_gap_eV": 1.239, "highest_filled_state_shares": {"Si": 0.07, "O": 0.93, "Hf": 0.0, "Tc": 0.0, "Ba": 0.0}, "lowest_empty_state_shares": {"Si": 0.0, "O": 0.49, "Hf": 0.02, "Tc": 0.48, "Ba": 0.0}, "threshold_shift_V": 1.004, "largest_force_left_eV_per_angstrom": 0.307, "dopants": {"Ba": {"effective_coordination_number": 4.18, "oxygen_bond_angstrom": 2.622, "share_of_its_oxygens_on_Si": 0.5, "share_of_its_oxygens_on_Hf": 0.0}, "Tc": {"effective_coordination_number": 3.9, "oxygen_bond_angstrom": 1.714, "share_of_its_oxygens_on_Si": 0.04, "share_of_its_oxygens_on_Hf": 0.38}}, "Si_O_Si_bridges": 45, "oxygens_on_one_Si": 5, "O_O_bonds": 0}, "structure_from_the_learned_potentials": {"cell_angstrom": [10.5, 10.5, 32.0], "elements": "Si Si O O Si O Si O Si Si O O O O O O Si O O Si O O Si O O O O O Si O O O O Si O O Si Si O O Si O Si Si O O Si Si O O O O O O Si O O O O O O O Si O O Si O Si Si O O Si O O O O O O Hf O Hf O O O Hf O O O O O O O Hf O O Hf O O O Hf O Hf Hf Hf Hf O Hf O Hf Hf O Hf O O O O O Hf O O Hf Hf O O Hf Hf O O O O O O O O O Hf Hf O O O Hf O Hf Hf O Tc O O Ba Tc O Tc O O O O Tc Ba O O O O Tc O O O O O O O O O Tc O O", "tags": "0101000011100001110111100100111111100110000111000101011000111001111011102221111221112111112212221111212212212112212121122121211112111222112111121111111111111111111111111111111", "positions_angstrom": [[4.026, 0.804, 6.119], [8.927, 4.509, 10.433], [7.85, 9.579, 5.273], [8.113, 5.831, 9.93], [6.425, 9.243, 6.031], [7.815, 1.216, 8.487], [9.622, 6.257, 5.948], [5.628, 2.714, 8.766], [4.606, 8.05, 9.953], [2.627, 2.625, 10.719], [1.664, 5.506, 11.502], [0.784, 2.546, 5.428], [5.471, 4.987, 5.479], [0.204, 5.222, 5.248], [9.85, 6.064, 7.567], [6.128, 7.583, 9.742], [6.964, 2.125, 9.532], [3.795, 7.779, 8.581], [6.724, 6.075, 7.54], [6.714, 6.173, 9.171], [10.299, 4.386, 9.574], [3.471, 3.846, 10.103], [0.745, 4.423, 12.361], [9.876, 7.841, 5.601], [8.093, 5.905, 5.439], [4.541, 9.626, 10.335], [2.8, 4.302, 5.367], [1.184, 4.244, 7.441], [1.324, 9.592, 10.943], [6.433, 1.275, 10.786], [1.585, 6.414, 8.873], [2.018, 1.821, 9.463], [6.612, 2.086, 13.381], [4.689, 4.005, 9.052], [5.62, 5.119, 9.716], [3.598, 0.368, 7.652], [8.024, 10.09, 8.396], [2.32, 6.937, 11.661], [9.049, 8.082, 12.108], [4.524, 2.376, 5.963], [1.084, 0.961, 5.731], [5.212, 10.276, 5.647], [9.383, 9.387, 5.843], [8.886, 9.479, 11.411], [0.806, 4.827, 13.878], [3.758, 1.661, 11.409], [1.238, 4.073, 5.829], [2.177, 0.593, 8.441], [4.113, 4.438, 7.62], [5.213, 0.017, 12.696], [6.049, 7.687, 5.632], [3.82, 7.179, 11.107], [2.629, 0.649, 5.251], [8.269, 9.511, 9.883], [6.668, 0.889, 12.365], [6.734, 9.429, 7.633], [9.28, 9.691, 7.448], [1.032, 0.646, 7.319], [7.96, 3.264, 10.12], [1.516, 3.038, 11.823], [1.83, 8.211, 6.729], [10.432, 10.447, 5.15], [4.257, 4.004, 6.063], [7.973, 10.448, 12.371], [2.432, 7.273, 13.302], [2.296, 7.614, 8.04], [1.85, 9.767, 9.385], [0.467, 5.274, 8.461], [4.045, 0.051, 11.571], [10.393, 10.228, 11.248], [2.532, 10.056, 11.959], [6.55, 6.152, 5.946], [5.495, 9.709, 26.038], [7.961, 8.29, 24.696], [2.946, 9.833, 26.151], [9.096, 3.073, 18.859], [7.039, 4.674, 20.566], [0.199, 1.134, 24.108], [2.652, 2.862, 20.848], [10.469, 9.86, 26.194], [9.797, 1.286, 25.842], [3.805, 1.122, 20.692], [0.21, 8.198, 24.133], [2.286, 0.04, 18.408], [9.564, 4.623, 25.709], [3.876, 9.059, 21.257], [1.259, 8.4, 19.982], [9.418, 3.078, 21.801], [6.714, 2.768, 22.233], [0.24, 4.701, 24.066], [3.057, 6.49, 26.079], [7.985, 4.438, 24.525], [5.4, 1.316, 22.011], [0.561, 2.949, 25.988], [8.43, 6.316, 26.169], [6.717, 9.894, 24.468], [1.407, 2.787, 17.869], [9.172, 8.226, 20.486], [5.435, 4.854, 24.09], [5.172, 7.777, 21.9], [5.525, 1.234, 24.233], [2.446, 10.125, 20.544], [4.2, 8.172, 25.59], [1.89, 2.945, 24.462], [7.864, 9.842, 20.823], [2.713, 8.199, 24.176], [1.602, 9.896, 24.545], [6.785, 6.382, 22.561], [4.252, 0.986, 25.842], [10.354, 1.228, 21.971], [1.417, 2.962, 22.486], [9.622, 7.965, 25.746], [0.37, 6.376, 26.05], [5.374, 8.171, 23.922], [2.791, 4.737, 24.235], [9.314, 6.448, 22.358], [5.778, 1.676, 26.85], [5.63, 4.614, 22.081], [9.079, 0.938, 20.445], [8.648, 2.896, 26.55], [6.926, 6.264, 24.652], [0.133, 4.825, 21.911], [8.036, 0.806, 25.12], [4.18, 3.137, 22.131], [4.32, 4.873, 25.744], [8.006, 6.479, 20.756], [9.262, 9.897, 22.388], [5.228, 4.875, 17.097], [1.326, 6.512, 22.361], [3.476, 2.95, 25.913], [6.585, 0.996, 20.41], [4.409, 6.042, 21.434], [2.073, 1.034, 15.756], [5.549, 6.702, 26.026], [2.73, 1.081, 24.321], [1.684, 6.4, 24.481], [7.885, 2.668, 20.378], [1.358, 9.896, 22.309], [6.008, 4.229, 26.53], [1.265, 1.344, 20.526], [10.498, 4.318, 18.633], [6.626, 8.086, 20.57], [10.499, 8.136, 21.985], [6.838, 2.743, 25.611], [7.863, 9.594, 18.57], [7.448, 8.178, 17.65], [6.443, 2.908, 18.678], [3.278, 7.956, 18.109], [4.392, 2.36, 14.257], [1.405, 1.121, 17.31], [6.465, 10.025, 22.457], [8.755, 3.775, 15.468], [8.286, 8.169, 16.161], [3.848, 3.719, 19.277], [2.823, 6.292, 15.94], [4.908, 7.512, 14.676], [1.633, 7.747, 18.319], [9.826, 7.048, 14.135], [9.678, 5.438, 20.103], [5.804, 8.206, 17.325], [7.392, 3.089, 16.196], [4.362, 2.246, 16.933], [4.993, 3.457, 17.977], [10.313, 0.64, 17.216], [0.778, 8.48, 17.055], [1.262, 6.073, 18.225], [4.186, 4.995, 13.875], [9.634, 4.51, 11.902], [1.314, 4.237, 20.254], [9.79, 4.628, 16.675], [9.601, 2.544, 14.7], [1.251, 7.993, 11.116], [3.605, 6.486, 14.468], [8.185, 4.962, 14.375], [7.847, 6.716, 18.514]]}, "structure_after_r2SCAN": {"cell_angstrom": [10.5, 10.5, 32.0], "elements": "Si Si O O Si O Si O Si Si O O O O O O Si O O Si O O Si O O O O O Si O O O O Si O O Si Si O O Si O Si Si O O Si Si O O O O O O Si O O O O O O O Si O O Si O Si Si O O Si O O O O O O Hf O Hf O O O Hf O O O O O O O Hf O O Hf O O O Hf O Hf Hf Hf Hf O Hf O Hf Hf O Hf O O O O O Hf O O Hf Hf O O Hf Hf O O O O O O O O O Hf Hf O O O Hf O Hf Hf O Tc O O Ba Tc O Tc O O O O Tc Ba O O O O Tc O O O O O O O O O Tc O O", "tags": "0101000011100001110111100100111111100110000111000101011000111001111011102221111221112111112212221111212212212112212121122121211112111222112111121111111111111111111111111111111", "positions_angstrom": [[4.026, 0.804, 6.119], [8.905, 4.514, 10.406], [7.85, 9.579, 5.273], [8.103, 5.838, 9.924], [6.425, 9.243, 6.031], [7.815, 1.216, 8.487], [9.622, 6.257, 5.948], [5.628, 2.714, 8.766], [4.59, 8.014, 10.015], [2.64, 2.609, 10.678], [1.663, 5.465, 11.378], [0.784, 2.546, 5.428], [5.471, 4.987, 5.479], [0.204, 5.222, 5.248], [9.85, 6.064, 7.567], [6.122, 7.58, 9.782], [6.958, 2.12, 9.529], [3.811, 7.736, 8.623], [6.724, 6.075, 7.54], [6.701, 6.189, 9.166], [10.284, 4.384, 9.571], [3.509, 3.845, 10.135], [0.753, 4.398, 12.203], [9.876, 7.841, 5.601], [8.093, 5.905, 5.439], [4.521, 9.591, 10.381], [2.8, 4.302, 5.367], [1.184, 4.244, 7.441], [1.324, 9.564, 10.992], [6.435, 1.278, 10.794], [1.602, 6.378, 8.876], [2.046, 1.897, 9.368], [6.698, 2.005, 13.426], [4.695, 4.007, 9.052], [5.622, 5.126, 9.713], [3.598, 0.368, 7.652], [8.024, 10.09, 8.396], [2.302, 6.891, 11.728], [8.974, 8.001, 12.086], [4.524, 2.376, 5.963], [1.084, 0.961, 5.731], [5.212, 10.276, 5.647], [9.383, 9.387, 5.843], [8.868, 9.417, 11.405], [0.87, 4.804, 13.748], [3.718, 1.611, 11.373], [1.238, 4.073, 5.829], [2.177, 0.593, 8.441], [4.113, 4.438, 7.62], [5.204, 0.019, 12.71], [6.049, 7.687, 5.632], [3.807, 7.161, 11.178], [2.629, 0.649, 5.251], [8.274, 9.495, 9.875], [6.674, 0.856, 12.352], [6.734, 9.429, 7.633], [9.28, 9.691, 7.448], [1.032, 0.646, 7.319], [7.95, 3.259, 10.129], [1.453, 2.993, 11.724], [1.952, 8.033, 6.64], [10.432, 10.447, 5.15], [4.257, 4.004, 6.063], [7.939, 10.368, 12.362], [2.292, 6.988, 13.366], [2.382, 7.464, 7.972], [1.847, 9.845, 9.462], [0.467, 5.274, 8.461], [4.011, 0.026, 11.598], [10.372, 10.157, 11.306], [2.52, 10.015, 12.039], [6.55, 6.152, 5.946], [5.107, 8.678, 26.476], [7.573, 7.259, 25.133], [2.557, 8.802, 26.589], [8.738, 2.047, 19.282], [6.636, 3.669, 20.97], [-0.194, 0.108, 24.544], [2.261, 1.846, 21.304], [10.08, 8.83, 26.632], [9.409, 0.255, 26.279], [3.423, 0.14, 21.085], [-0.179, 7.159, 24.572], [1.949, -0.942, 18.842], [9.176, 3.593, 26.146], [3.561, 8.171, 21.826], [1.017, 7.34, 20.408], [9.017, 2.06, 22.237], [6.306, 1.748, 22.625], [-0.153, 3.675, 24.498], [2.668, 5.459, 26.516], [7.597, 3.407, 24.962], [5.016, 0.271, 22.418], [0.172, 1.918, 26.425], [8.041, 5.285, 26.607], [6.328, 8.863, 24.906], [1.058, 1.794, 18.315], [8.829, 7.204, 20.9], [5.051, 3.818, 24.521], [4.814, 6.778, 22.347], [5.136, 0.203, 24.67], [2.099, 9.117, 21.001], [3.812, 7.142, 26.027], [1.502, 1.914, 24.9], [7.501, 8.82, 21.242], [2.324, 7.168, 24.613], [1.213, 8.865, 24.982], [6.396, 5.357, 22.988], [3.864, -0.045, 26.28], [9.972, 0.209, 22.404], [1.017, 1.93, 22.922], [9.234, 6.934, 26.184], [-0.018, 5.345, 26.488], [4.994, 7.152, 24.366], [2.402, 3.707, 24.672], [8.917, 5.427, 22.777], [5.389, 0.646, 27.287], [5.222, 3.598, 22.502], [8.696, -0.069, 20.885], [8.259, 1.865, 26.988], [6.538, 5.234, 25.089], [-0.267, 3.798, 22.344], [7.647, -0.225, 25.558], [3.779, 2.111, 22.598], [3.931, 3.842, 26.181], [7.62, 5.467, 21.163], [8.897, 8.864, 22.808], [4.925, 4.14, 17.79], [0.936, 5.478, 22.796], [3.088, 1.919, 26.35], [6.2, -0.03, 20.814], [4.022, 5.06, 21.874], [1.818, 0.078, 16.217], [5.16, 5.671, 26.463], [2.342, 0.05, 24.758], [1.295, 5.369, 24.918], [7.497, 1.646, 20.793], [0.985, 8.864, 22.746], [5.62, 3.198, 26.967], [0.891, 0.303, 20.974], [10.113, 3.314, 19.066], [6.255, 7.072, 21.001], [10.126, 7.104, 22.424], [6.449, 1.712, 26.048], [7.507, 8.585, 18.978], [7.182, 7.208, 17.972], [6.086, 1.916, 19.034], [2.96, 6.923, 18.417], [4.658, 1.863, 14.686], [1.082, 0.136, 17.729], [6.121, 9.012, 22.888], [8.405, 3.12, 15.751], [8.177, 7.207, 16.581], [3.54, 2.802, 19.834], [1.795, 5.659, 16.059], [4.131, 6.459, 15.066], [1.331, 6.709, 18.729], [9.412, 6.707, 14.043], [9.292, 4.428, 20.521], [5.594, 7.273, 17.457], [6.92, 2.474, 16.305], [3.942, 1.614, 17.303], [4.64, 2.638, 18.483], [10.002, -0.369, 17.563], [0.395, 7.519, 17.596], [0.952, 5.038, 18.65], [3.352, 4.092, 14.259], [9.61, 4.54, 11.899], [0.908, 3.196, 20.689], [9.37, 3.729, 17.12], [9.321, 1.944, 14.993], [1.272, 7.966, 11.141], [2.72, 5.645, 14.645], [8.1, 4.459, 14.74], [7.461, 5.756, 18.888]]}, "run_times": ["melt and quench of 2 cells with the learned potential PET-MAD, 64 runs (175 atoms): 2,248 to 10,662 s each on 4 vCPUs (AMD EPYC, Intel Xeon).", "r²SCAN relaxation, 127 runs (175 atoms): 218 to 2,602 s each on 16 vCPUs (AMD EPYC, Intel Xeon).", "HSE06 single point, 2 runs (175 atoms): 895 to 1,028 s each on 16 vCPUs (AMD EPYC)."]}